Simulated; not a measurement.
{"fragment": "CH2CHCH2", "formula": "C3H5", "face": "PtSi(011)", "about": "Part of a network of reactions for the thermal atomic layer deposition of PtSi on itself. The slab was cut from the crystal at rev-vdW-DF2's lattice (a = 5.657, b = 3.626, c = 5.967 Å), and is 8.2 Å thick, with its lowest 50% of atoms held and Si outermost. In rev-vdW-DF2 it had the lowest surface energy of 37 endings of 9 low-index faces that aren't polar, each in its smallest cell, at chemical potentials midway between those of the film's equilibria with its two neighbouring solids. In rev-vdW-DF2's tests of this slab with Cl, CO and an adatom, a finer k-mesh than the energies' moved an energy of adsorption by up to 0.02 eV (1.4%), and more held layers by 0.11 eV (9.7%), where the percentages are of those energies' mean size.", "method": "Plane-wave PAW DFT. rev-vdW-DF2 made the structures and vibrations, from starts that learned potentials proposed, and r²SCAN+rVV10, optB88-vdW and RPBE are single points on those structures. optB88-vdW is close kin to rev-vdW-DF2, so their agreement shows little, and RPBE has no dispersion, so it binds large fragments too weakly. A star marks what is adsorbed. Each fragment is alone in its cell on a clean face, where a film that grows is crowded and rough. Energies are electronic, with no zero-point energy unless they say so. The slab is Pt48Si48, with its lowest 48 atoms held, in a cell of 1.58 nm² by 22.5 Å, with a dipole correction. Its k-mesh is 2×2 shifted for structures and 2×2 shifted for energies, which are extrapolated from a Gaussian smearing of 0.2 eV. Each energy had a search for lower electronic states. rev-vdW-DF2's also tested for a magnet, and the other methods have spin only where it found one. Free molecules and solids were relaxed in rev-vdW-DF2 too, in cells and meshes of their own, and each method has one cutoff for them and the slab. Atoms count as bonded within 1.22 times the sum of their covalent radii plus 0.1 Å, and hollows of different stacking aren't told apart. Wavenumbers are with the slab held still, so by the reduced mass the stretch of a bond to one of its atoms is too low, by up to about half where that atom is much the lighter.", "search": "The learned potential PET-MAD relaxed 112 starts, which were made by docking it at random sites. It then tried 64 changes to the lowest. Another learned potential relaxed 144 more starts. DFT relaxed 3 of the proposed structures.", "known_errors": ["Against 9 binding energies of H, O and small molecules on Ru, Rh and Ir, derived from measurements, the mean absolute error was 0.33 eV (29% of the mean size) in rev-vdW-DF2, 0.49 (43%) in r²SCAN+rVV10, 0.33 (29%) in optB88-vdW and 0.29 (25%) in RPBE. In rev-vdW-DF2, all of them were too strong. RPBE's error is mostly that of NH₃ and two alkanes, which it binds too weakly or not at all. In rev-vdW-DF2, 7 differences between them of over 0.2 eV (0.61 on average) were 25% off, and 100% had the right sign. So rev-vdW-DF2 missed our pass mark (0.2 eV and 25%, with differences under 50% off and 85% right in sign). Trends between faces are barely tested. No measured case had a halogen, a precursor or a large ligand, or was on Mo or a compound.", "A random 75 early fragments were searched again, about three times as hard and from another seed. In rev-vdW-DF2 that found a state over 0.1 eV lower (3% of a mean formation energy) in 6 of them, by at most 0.8 eV. The larger ones among them had had about 50 to 65 starts on PET-MAD, where later ones have 112."], "formation_energy_eV": {"reaction": "3 CH4(g) → CH2CHCH2* + 3.5 H2(g)", "rev-vdW-DF2": 1.71, "r²SCAN+rVV10": 1.74, "optB88-vdW": 1.76, "RPBE": 2.68, "range": "0.97 eV, 49% of their mean size (0.05 eV without RPBE)", "signs": "agree"}, "in_rev-vdW-DF2": {"bonded": "C to 1 Si (×2); C to 1 Pt", "bonds_to_the_slab_Å": {"C1–Si(s)": [1.9], "C4–Pt(s)": [2.35], "C6–Si(s)": [1.91]}, "own_bonds_Å": {"C1–H2": 1.1, "C1–H3": 1.1, "C1–C4": 1.52, "C4–H5": 1.09, "C4–C6": 1.52, "C6–H7": 1.1, "C6–H8": 1.1}, "bader_charge_e": -1.17, "bader_charges_e": {"C1": -0.63, "H2": 0.03, "H3": 0.04, "C4": -0.09, "H5": 0.05, "C6": -0.62, "H7": 0.02, "H8": 0.04}, "work_function_eV": {"clean": 5.07, "with_it": 4.69}, "d_band_centre_of_the_bonded_atoms_when_clean_eV": -3.52, "largest_move_of_a_slab_atom_Å": 0.09, "poses_and_their_eV_above_it_on_the_structures_mesh": [["C to 1 Si (×2); C to 1 Pt", 0.0], ["C to 1 Si (×2)", 0.04], ["C to 1 Si (×2)", 0.07]], "structure_Å": "C1 0.00 0.00 1.73; H2 0.93 -0.02 2.32; H3 -0.78 -0.59 2.24; C4 -0.47 1.40 1.38; H5 -1.52 1.60 1.64; C6 0.49 2.54 1.64; H7 1.20 2.35 2.46; H8 -0.05 3.48 1.84; Si(s) 0.18 -0.60 -0.06; Pt(s) -0.68 1.50 -0.96; Si(s) 1.34 2.73 -0.07"}, "run_times": ["a search for a fragment's poses with the learned potential PET-MAD (104 atoms): 653 s on 16 vCPUs (Intel Xeon).", "relaxations with a learned potential, and not DFT (104 atoms): 28 s on one shared H100.", "rev-vdW-DF2 relaxation of a slab, 4 runs (96 to 104 atoms): 43 to 206 s each on 16 vCPUs (AMD EPYC, Intel Xeon).", "rev-vdW-DF2 single point on a slab, with a search for lower electronic states, 4 runs (96 to 104 atoms): 43 to 1,174 s each on 16 vCPUs (AMD EPYC, Intel Xeon).", "r²SCAN+rVV10 single point on a slab, with a search for lower electronic states, 2 runs (96 to 104 atoms): 164 to 204 s each on 16 vCPUs (AMD EPYC).", "optB88-vdW single point on a slab, with a search for lower electronic states, 2 runs (96 to 104 atoms): 54 to 58 s each on 16 vCPUs (AMD EPYC, Intel Xeon).", "RPBE single point on a slab, with a search for lower electronic states, 2 runs (96 to 104 atoms): 36 to 113 s each on 16 vCPUs (AMD EPYC, Intel Xeon).", "rev-vdW-DF2 force constants of an adsorbate by finite differences in the DFT code, 2 runs (104 atoms): 546 to 1,977 s each on 16 vCPUs (AMD EPYC, Intel Xeon)."]}